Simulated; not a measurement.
{"formula": "AgS2", "space_group": "Pa-3", "property": "relaxed structure and formation energy", "method": {"name": "r²SCAN", "program": "dft", "known_error": "On compounds other than oxides and halides in our tests, it missed measured formation enthalpies by 0.06 eV per atom and volumes by 1.6% on average. Its competing phases and elements may have used any of our builds. Put on one zero, their energies agreed within 0.13 meV per atom in nine of ten, but about one magnetic run in fifty ended in another state."}, "notes": ["A learned potential took the relaxation's first steps, and DFT finished it. No distortion of lower symmetry was looked for, except any that an order of spins or orbitals brings, so the crystal may be unstable against one.", "The hull is built from a list of measured and predicted phases of these elements, in the same method. Most of those were relaxed by a learned potential and then loosely by DFT, which in a few left the potential's cell as it was.", "In our tests the cohesive energies of 22 transition metals missed by 0.4 eV per atom on average, and a compound carries its elements' errors in proportion.", "The states at the Fermi level are averaged over about 0.1 eV.", "The formation energy is relative to fcc Ag and orthorhombic S₈."], "structure": {"cell": {"a": 6.198}, "sites": [["Ag", "4a", 0, 0, 0], ["S", "8c", 0.4065, 0.4065, 0.4065]], "relaxed_in": "r²SCAN", "before_relaxation": {"source": "a calculated one, made by putting other elements into a structure from the Materials Project or the Crystallography Open Database and relaxing it with the learned potential PET-OMat", "space_group": "Pa-3", "cell": {"a": 6.235}, "sites": [["Ag", "4a", 0, 0, 0], ["S", "8c", 0.4069, 0.4069, 0.4069]]}}, "values": {"formation_energy_eV_per_atom": -0.08, "energy_above_hull_meV_per_atom": 0, "cohesive_energy_eV_per_atom": 3.01, "band_gap_eV": 0.0, "states_at_fermi_level_per_eV_per_atom": 0.44, "unenhanced_sommerfeld_coefficient_mJ_per_K2_per_mol_of_atoms": 1.04, "density_g_per_cm3": 4.8, "volume_Å3_per_atom": 19.84, "magnetic_order": "none", "dimensions_of_bonding": 3, "is_polar": false, "nearest_neighbours_Å": {"S–S": 2.01, "Ag–S": 2.65}, "neighbours": {"Ag": "6 S at 2.65 Å [AgS₆ octahedron]", "S": "1 S at 2.01 Å and 3 Ag at 2.65 Å"}, "lowest_mixture_of_other_formulas": [{"formula": "Ag2S", "space_group": "Cmcm", "share_of_atoms": 0.5, "formation_energy_eV_per_atom": -0.125, "structure_is_from": "the Materials Project"}, {"formula": "S", "share_of_atoms": 0.5}], "energy_above_that_mixture_meV_per_atom": -18}, "notes_on_the_results": {"notes": ["Through its 6 S, Ag shares corners with 12 Ag (Ag–S–Ag 112°).", "Another structure of this formula, one built by analogy in space group Pnnm, lies 2 meV per atom above the crystal, which counts as a tie, and has nearly the same volume.", "The relaxed crystal is itself among the listed phases, one built by analogy.", "No lower state came from starting with parallel or opposed spins."]}, "run_times": {"relaxation_and_ground_state": ["r²SCAN single point, 10 runs: from 4 s (12 atoms, 128 k-points, light settings) to 34 s (24 atoms, 64 k-points, spin-polarised, light settings) on 4 vCPUs, summing to 3.0 min.", "r²SCAN relaxation (12 atoms, 250 k-points, 4 steps): 10 s on 4 vCPUs (AMD EPYC).", "r²SCAN single point with band energies (12 atoms, 250 k-points, bands at 60 k-points): 27 s on 4 vCPUs (Intel Xeon Platinum 8488C).", "Together these used 14 vCPU-minutes."]}}